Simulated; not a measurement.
{"fragment": "CH3CH(CH3)NCHCHNC(CH3)CH3", "formula": "C8H15N2", "face": "Ni(111)", "about": "Part of a network of reactions for the thermal atomic layer deposition of Ni on itself. The slab was cut from the crystal at rev-vdW-DF2's lattice (a = 3.497 Å), and is 6.1 Å thick, with its lowest 50% of atoms held. It's a magnet in rev-vdW-DF2, with up to 0.7 μB on an atom, and the learned potentials that proposed its structures take no spin. In rev-vdW-DF2's tests of this slab with Cl, CO and an adatom, a finer k-mesh than the energies' moved an energy of adsorption by up to 0.01 eV (0.8%), a wider cell (where the site was the same) by 0.007 eV (0.4%), and more held layers by 0.01 eV (0.6%), where the percentages are of those energies' mean size. r²SCAN+rVV10 makes the clean slab a stronger magnet than rev-vdW-DF2 does (0.81 μB an atom against 0.65), and can stand apart on it: counted from CH₄ and H₂, it puts a C atom 0.48 eV higher, against at most 0.13 on the pure metals without spin.", "method": "Plane-wave PAW DFT. rev-vdW-DF2 made the structures and vibrations, from starts that learned potentials proposed, and r²SCAN+rVV10, optB88-vdW and RPBE are single points on those structures. optB88-vdW is close kin to rev-vdW-DF2, so their agreement shows little, and RPBE has no dispersion, so it binds large fragments too weakly. A star marks what is adsorbed. Each fragment is alone in its cell on a clean face, where a film that grows is crowded and rough. Energies are electronic, with no zero-point energy unless they say so. The slab is Ni100, with its lowest 50 atoms held, in a cell of 1.32 nm² by 25 Å, with a dipole correction. Its k-mesh is 2×2 shifted for structures and 2×2 shifted for energies, which are extrapolated from a Gaussian smearing of 0.2 eV. Each energy had a search for lower electronic states. rev-vdW-DF2's also tested for a magnet, and the other methods have spin only where it found one. Free molecules and solids were relaxed in rev-vdW-DF2 too, in cells and meshes of their own, and each method has one cutoff for them and the slab. Atoms count as bonded within 1.22 times the sum of their covalent radii plus 0.1 Å, and hollows of different stacking aren't told apart. Wavenumbers are with the slab held still, so by the reduced mass the stretch of a bond to one of its atoms is too low, by up to about half where that atom is much the lighter.", "search": "The learned potential PET-MAD relaxed 112 starts, which were made by docking it at random sites. It then tried 96 changes to the lowest. Another learned potential relaxed 144 more starts. DFT relaxed 4 of the proposed structures.", "known_errors": ["Against 9 binding energies of H, O and small molecules on Ru, Rh and Ir, derived from measurements, the mean absolute error was 0.33 eV (29% of the mean size) in rev-vdW-DF2, 0.49 (43%) in r²SCAN+rVV10, 0.33 (29%) in optB88-vdW and 0.29 (25%) in RPBE. In rev-vdW-DF2, all of them were too strong. RPBE's error is mostly that of NH₃ and two alkanes, which it binds too weakly or not at all. In rev-vdW-DF2, 7 differences between them of over 0.2 eV (0.61 on average) were 25% off, and 100% had the right sign. So rev-vdW-DF2 missed our pass mark (0.2 eV and 25%, with differences under 50% off and 85% right in sign). Trends between faces are barely tested. No measured case had a halogen, a precursor or a large ligand, or was on Mo or a compound.", "A random 75 early fragments were searched again, about three times as hard and from another seed. In rev-vdW-DF2 that found a state over 0.1 eV lower (3% of a mean formation energy) in 6 of them, by at most 0.8 eV. The larger ones among them had had about 50 to 65 starts on PET-MAD, where later ones have 112."], "formation_energy_eV": {"reaction": "8 CH4(g) + 2 NH3(g) → CH3CH(CH3)NCHCHNC(CH3)CH3* + 11.5 H2(g)", "rev-vdW-DF2": 6.0, "r²SCAN+rVV10": 6.71, "optB88-vdW": 5.89, "RPBE": 9.7, "range": "3.81 eV, 54% of their mean size (0.82 eV without RPBE)", "signs": "agree"}, "in_rev-vdW-DF2": {"bonded": "N to 1 Ni; C to 1 Ni (×2); N to 2 Ni", "bonds_to_the_slab_Å": {"N10–Ni(s)": [1.9], "C11–Ni(s)": [2.01], "C13–Ni(s)": [2.02], "N15–Ni(s)": [1.95, 1.96]}, "own_bonds_Å": {"C1–C5": 1.49, "C5–C6": 1.5, "C5–N10": 1.3, "N10–C11": 1.43, "C11–C13": 1.44, "C13–N15": 1.41, "N15–C16": 1.49, "C16–C18": 1.53, "C16–C22": 1.53}, "bader_charge_e": -0.41, "bader_charges_e": {"C1": -0.0, "C5": 0.62, "C6": 0.01, "N10": -1.13, "C11": 0.2, "C13": 0.26, "N15": -1.0, "C16": 0.32, "C18": 0.01, "C22": 0.02}, "work_function_eV": {"clean": 5.34, "with_it": 3.86}, "d_band_centre_of_the_bonded_atoms_when_clean_eV": -1.46, "moment_of_the_cell_μB": {"clean": 64.57, "with_it": 63.36}, "largest_move_of_a_slab_atom_Å": 0.15, "wavenumbers_cm-1": "48 69 71 87 93 102 128 141 168 182 206 224 248 252 258 311 384 408 415 429 488 504 564 598 694 772 804 820 876 887 897 907 920 940 959 1026 1049 1077 1099 1127 1146 1193 1240 1271 1314 1330 1337 1338 1349 1351 1357 1395 1404 1418 1425 1428 1439 1440 1448 1568 2797 2861 2924 2926 2926 2934 2977 2992 2998 3003 3005 3008 3009 3013 3046", "poses_and_their_eV_above_it_on_the_structures_mesh": [["N to 1 Ni; C to 1 Ni (×2); N to 2 Ni", 0.0], ["N to 1 Ni; C to 2 Ni; C to 1 Ni; N to 2 Ni", 0.02], ["C to 1 Ni (×3); N to 2 Ni (×2)", 0.17], ["C to 1 Ni (×3); N to 1 Ni; N to 2 Ni", 0.24]], "structure_Å": "C1 0.00 0.00 3.06; H2 -0.76 -0.07 2.26; H3 0.61 0.90 2.85; H4 -0.50 0.15 4.03; C5 0.87 -1.21 3.08; C6 1.54 -1.57 4.37; H7 0.88 -1.33 5.22; H8 2.46 -0.97 4.49; H9 1.82 -2.63 4.42; N10 1.09 -1.87 1.98; C11 2.00 -2.97 1.95; H12 2.97 -2.80 2.44; C13 1.55 -4.34 1.92; H14 2.20 -5.07 2.44; N15 0.24 -4.74 1.60; C16 -0.60 -5.34 2.69; H17 -1.45 -5.81 2.17; C18 0.13 -6.43 3.47; H19 0.54 -7.19 2.79; H20 0.94 -6.02 4.09; H21 -0.58 -6.93 4.15; C22 -1.15 -4.24 3.59; H23 -1.85 -4.66 4.32; H24 -0.34 -3.74 4.15; H25 -1.68 -3.48 2.99; Ni(s) 0.77 -1.55 0.13; Ni(s) 2.15 -3.72 0.10; Ni(s) -0.51 -3.76 0.10; Ni(s) 0.76 -5.87 0.08"}, "run_times": ["a search for a fragment's poses with the learned potential PET-MAD (125 atoms): 1,405 s on 16 vCPUs (Intel Xeon).", "relaxations with a learned potential, and not DFT (125 atoms): 25 s on one shared H100.", "rev-vdW-DF2 relaxation of a slab, 5 runs (100 to 125 atoms): 535 to 1,202 s each on 16 vCPUs (AMD EPYC, Intel Xeon).", "rev-vdW-DF2 single point on a slab, with a search for lower electronic states, 4 runs (100 to 125 atoms): 272 to 577 s each on 16 vCPUs (AMD EPYC, Intel Xeon).", "r²SCAN+rVV10 single point on a slab, with a search for lower electronic states, 2 runs (100 to 125 atoms): 732 to 733 s each on 16 vCPUs (AMD EPYC, Intel Xeon).", "optB88-vdW single point on a slab, with a search for lower electronic states, 2 runs (100 to 125 atoms): 279 to 526 s each on 16 vCPUs (AMD EPYC, Intel Xeon).", "RPBE single point on a slab, with a search for lower electronic states, 2 runs (100 to 125 atoms): 282 to 389 s each on 16 vCPUs (AMD EPYC, Intel Xeon).", "rev-vdW-DF2 force constants of an adsorbate by finite differences in the DFT code, 5 runs (125 atoms): 1,557 to 4,615 s each on 16 vCPUs (AMD EPYC, Intel Xeon)."]}